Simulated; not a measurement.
{"formula": "AgMgF6", "space_group": "P-31c", "property": "refractive index and optical absorption", "method": {"name": "r²SCAN by independent particles, moved to HSE06's gap, without excitons, local fields, phonons or spin–orbit coupling", "program": "dft", "known_error": "We have no test on magnets, and in our tests on 54 other crystals with direct gaps over 1.2 eV, it missed the refractive index measured below the gap by 3% on average."}, "notes": ["The onsets share the error of HSE06's gap. We have no test on such magnets, and in our tests on 44 magnetic insulators of 3d metals HSE06 missed the measured gap by 0.7 eV on average.", "Coordinates of k are in the reciprocal axes of the conventional cell.", "The remaining notes are on the crystal's structure and ground state.", "r²SCAN can choose the wrong magnetic order, or give one to a crystal that really has none."], "caution": "Some of these results are doubtful; see the notes after them.", "structure": {"cell": {"a": 4.903, "c": 9.341}, "sites": [["Ag", "2b", 0, 0, 0], ["Mg", "2c", "1/3", "2/3", 0.25], ["F", "12i", 0.0088, 0.3315, 0.1244]], "relaxed_in": "r²SCAN", "starting_structure": "a calculated one from the Alexandria database"}, "values": {"refractive_index_at_long_wavelengths": 1.96, "electronic_permittivity": 3.84, "refractive_index_at_589_nm": 2.24, "refractive_index_at_589_nm_by_polarisation": {"across c": 2.21, "along c": 2.3}, "birefringence_at_long_wavelengths": 0.068, "birefringence_at_589_nm": 0.234, "abbe_number": null, "onset_of_direct_absorption_at_1_per_μm_eV": 2.14, "onset_above_band_gap_eV": 0.08, "onset_of_direct_absorption_at_10_per_μm_eV": 2.52, "direct_absorption_at_589_nm_per_μm": 0, "efficiency_of_an_ideal_solar_cell_0.5_μm_thick_by_direct_absorption_percent": 13.8}, "ground_state": {"method": "r²SCAN", "program": "dft", "energy_above_hull_meV_per_atom": 40, "magnetic_order": "antiferromagnetic", "kind_of_order_is_decided_in_this_method": false}, "notes_on_the_results": {"notes": ["Every transition is moved up by 1.47 eV, which makes the least direct gap 2.13 eV, as in HSE06. The band gap in HSE06 is 2.06 eV, and without phonons nothing is absorbed between the two.", "The transition across r²SCAN's least direct gap, at a point near k = (0.46, −0.07, 0.14), is forbidden or nearly so: its Kane energy 2|p|²/m is under 0.01 eV. No transition at that point up to 3.0 eV higher has a mean Kane energy of 1 eV.", "The polarisations' onsets lie close together: their spread, from where one reaches 1 per μm to where all do, is 0.05 eV.", "Up to 9 eV, the mean ε₂, smoothed by 0.1 eV, has peaks of 2.7 at 2.6 eV, 4.9 at 3.8 eV and 6.5 at 6.0 eV.", "The mean index rises by 0.6400 from 656 to 486 nm, for an Abbe number of 1.9, which doesn't count, since the crystal absorbs at or near those wavelengths.", "Sunlight (AM1.5G) offers 13.2 mA/cm² above the band gap of 2.06 eV, of which a film 500 nm thick on a mirror, with no reflection at its front, absorbs 8.5 by direct transitions. With only the radiative loss of a perfect absorber with that gap, a film's efficiency would be 13.8%. That is as uncertain as the absorption near the edge.", "The shift exceeds the gap that it corrects, so the strength of the absorption near the edge is uncertain. Where that absorption is strong, the index is uncertain too, even at long wavelengths. In a magnet one shift for all transitions is crude, and those within an ion's own shell, which colour many such crystals, are missing. Its magnetic order, with its orbitals, has less symmetry than the given structure, and so adds to any difference between polarisations. Domains, or warmth, would average that part out.", "The order of its spins splits polarisations that the given structure makes alike, so the spread of the onsets is unsure, and the birefringence may owe something to that order.", "The remaining notes are on the crystal's structure and ground state.", "The magnetic order is undecided, since the lowest states are too close to rank with confidence.", "The gap depends on the order: in r²SCAN and on the same k-points, another state, with a net moment of 1.0 μB per formula unit, has a gap that is 0.14 eV narrower.", "A distortion to a lower symmetry strains the crystal by up to 1.4% and shifts atoms by up to 0.09 Å, which is averaged out in the structure that is given.", "Without a U, the gap in r²SCAN of a compound with moments on an open d shell can be several times too narrow."]}, "run_times": {"this_property": ["HSE06 single point with band energies (16 atoms, 45 k-points, bands at 8 k-points, spin-polarised): 49 s on 16 vCPUs (AMD EPYC).", "r²SCAN single point with independent-particle optics (16 atoms, 240 k-points, 120-point k-mesh for the optics, 116 bands, k·p interpolation between the k-points, spin-polarised): 53 s on 16 vCPUs (AMD EPYC).", "r²SCAN single point with independent-particle optics (16 atoms, 240 k-points, 1 k-point for the optics, 21 empty bands, spin-polarised): 41 s on 16 vCPUs (AMD EPYC).", "Together these used 38 vCPU-minutes."]}}